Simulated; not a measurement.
{"formula": "Cs3As2", "space_group": "C2/c", "property": "relaxed structure and formation energy", "method": {"name": "r²SCAN+rVV10", "program": "dft", "known_error": "On compounds with a large volume per atom in our tests, it missed measured formation enthalpies by 0.06 eV per atom and volumes by 1.7% on average. Its competing phases and elements may have used any of our builds. Put on one zero, their energies agreed within 0.13 meV per atom in nine of ten, but about one magnetic run in fifty ended in another state."}, "notes": ["A learned potential took the relaxation's first steps, and DFT finished it. No distortion of lower symmetry was looked for, except any that an order of spins or orbitals brings, so the crystal may be unstable against one.", "The hull is built from a list of measured and predicted phases of these elements, in the same method. Most of those were relaxed by a learned potential and then loosely by DFT, which in a few left the potential's cell as it was.", "The states at the Fermi level are averaged over about 0.1 eV.", "A label such as Cs1 counts that element's sites, in the structure's order.", "The formation energy is relative to bcc Cs and grey As.", "Our list of phases has no other structure of this formula, so none was compared."], "caution": "Some of these results are doubtful; see the notes after them.", "structure": {"cell": {"a": 9.262, "b": 9.45, "c": 9.452, "beta": 103.75}, "sites": [["Cs", "4e", 0, 0.1685, 0.25], ["Cs", "8f", 0.2098, 0.4575, 0.981], ["As", "8f", 0.0846, 0.2105, 0.6728]], "relaxed_in": "r²SCAN+rVV10", "before_relaxation": {"source": "a calculated one, made by putting other elements into a structure from the Materials Project or the Crystallography Open Database and relaxing it with the learned potential PET-OMat", "space_group": "C2/c", "cell": {"a": 9.558, "b": 9.9, "c": 9.56, "beta": 105.51}, "sites": [["Cs", "4e", 0, 0.1649, 0.25], ["Cs", "8f", 0.2083, 0.4526, 0.9744], ["As", "8f", 0.0806, 0.2026, 0.6713]]}}, "values": {"formation_energy_eV_per_atom": -0.586, "energy_above_hull_meV_per_atom": 2, "cohesive_energy_eV_per_atom": 2.28, "band_gap_eV": 0.0, "states_at_fermi_level_per_eV_per_atom": 0.47, "unenhanced_sommerfeld_coefficient_mJ_per_K2_per_mol_of_atoms": 1.11, "density_g_per_cm3": 4.53, "volume_Å3_per_atom": 40.18, "magnetic_order": "ferromagnetic", "kind_of_order_is_decided_in_this_method": false, "net_moment_μB_per_formula_unit": 1.0, "dimensions_of_bonding": 3, "is_polar": false, "nearest_neighbours_Å": {"As–As": 2.38, "Cs–As": 3.57}, "neighbours": {"Cs1": "6 As (2 at 3.77 and 4 at 3.91 Å) and 2 Cs at 3.80 Å", "Cs2": "6 As at 3.57 to 3.93 Å and 1 Cs at 3.80 Å", "As": "1 As at 2.38 Å and 9 Cs at 3.57 to 3.93 Å"}, "lowest_mixture_of_other_formulas": [{"formula": "Cs5As4", "space_group": "C2/m", "share_of_atoms": 0.6, "formation_energy_eV_per_atom": -0.624, "structure_is_by_analogy": true}, {"formula": "Cs2As", "space_group": "Pnma", "share_of_atoms": 0.4, "formation_energy_eV_per_atom": -0.535, "structure_is_by_analogy": true}], "energy_above_that_mixture_meV_per_atom": 2}, "notes_on_the_results": {"notes": ["A rougher run with slight opposed spins ended close enough in energy to parallel spins that those may not be the lowest, so the kind of order isn't decided.", "The relaxed crystal is itself among the listed phases, one built by analogy.", "DFT often gives a metal weak moments that the real one lacks, so this one's may not be real."]}, "run_times": {"relaxation_and_ground_state": ["The learned potential PET-MAD, first guess at the structure, which DFT may not use (10 atoms): 15 s on 4 vCPUs (Intel Xeon).", "r²SCAN+rVV10 single point (10 atoms, 24 k-points, spin-polarised): 26 s on 4 vCPUs (Intel Xeon).", "r²SCAN+rVV10 single point, 11 runs (light settings): from 6 s (10 atoms, 96 k-points) to 38 s (10 atoms, 96 k-points, spin-polarised) on 16 vCPUs, summing to 3.5 min.", "r²SCAN+rVV10 relaxation, 3 runs (10 atoms): from 17 s (252 k-points, 5 steps) to 54 s (252 k-points, spin-polarised, 2 steps) on 16 vCPUs, summing to 2.0 min.", "r²SCAN+rVV10 single point with band energies, 3 runs (10 atoms, 252 k-points, spin-polarised): from 23 s (bands at 10 k-points) to 77 s (bands at 181 k-points) on 16 vCPUs, summing to 2.6 min.", "Together these used 2.2 vCPU-hours."]}}